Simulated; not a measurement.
{"formula": "BaSrMnS3", "space_group": "Pnma", "property": "Bader charges", "method": {"name": "r²SCAN+rVV10, with Bader's analysis of the density", "program": "our DFT code", "known_error": "In our tests on over 100 crystals, our DFT code's and VASP's mean charges of an element differed by 0.01 e in the median, and by about 0.3 e at most, in perchlorates, where our DFT code's match a calculation with all the electrons."}, "notes": ["A Bader charge is not an oxidation state: in a salt it's usually smaller, and in an alloy it also counts how the atoms share the space.", "Our own script averages the atoms' charges, and gives any maximum of the density on a bond between two like atoms of a non-metal or metalloid to those atoms.", "The remaining notes are on the crystal's structure and ground state.", "Without a U, the gap in r²SCAN+rVV10 of a compound with moments on an open d shell can be several times too narrow.", "r²SCAN+rVV10 can choose the wrong magnetic order, or give one to a crystal that really has none."], "structure": {"cell": {"a": 8.711, "b": 4.268, "c": 16.309}, "sites": [["Ba", "4c", 0.0788, 0.25, 0.208], ["Sr", "4c", 0.2482, 0.25, 0.9559], ["Mn", "4c", 0.1234, 0.25, 0.6298], ["S", "4c", 0.1847, 0.25, 0.7741], ["S", "4c", 0.3671, 0.25, 0.5629], ["S", "4c", 0.4999, 0.25, 0.0978]], "relaxed_in": "r²SCAN+rVV10", "starting_structure": "a calculated one from the Open Quantum Materials Database"}, "values": {"mean_charges_e": {"Ba": 1.45, "Sr": 1.54, "Mn": 1.13, "S": -1.37}, "mean_basin_volumes_Å3": {"Ba": 25.5, "Sr": 19.4, "Mn": 13.3, "S": 31.1}}, "ground_state": {"method": "r²SCAN+rVV10", "program": "our DFT code", "energy_above_hull_meV_per_atom": 29, "magnetic_order": "antiferromagnetic"}, "run_times": {"this_property": ["Our DFT code, r²SCAN+rVV10 single point with Bader charges (48 atoms, 36 k-points, spin-polarised): 1.9 min on 16 vCPUs (AMD EPYC)."]}}